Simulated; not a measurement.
{"series": "Capture at the (+5/+4) level of Te on an anion's site, in several hosts", "what_changes": "the host", "about": "These values are gathered from the members' own records, and the series may have further members that aren't given here. A pair of members is compared in the methods that have both. The methods disagree on it if two put it in opposite orders, each by more than any stated margin, and it's otherwise too close to tell if one is within that margin. Signs are counted likewise. A percentage is null where the mean size is within the margin. Agreement between methods doesn't show that they're right.", "quantities": [{"quantity": "the level above the valence band, in eV", "methods_and_checks": ["DFT, in supercells of 120 to 224 sites, with the screened hybrid HSE06, r²SCAN with 1/ε∞ of exact exchange (DD-r²SCAN), the middle-range hybrid HISS and plain r²SCAN. Each has its own band edges and its own curves, along the line between the two charges' minima. A small v is a vacancy. HSE06's levels passed their lab check, missing 55 measured ones, mostly in Si, Ge and GaN, by 0.13 eV on average (10% of the gap), while HISS's and r²SCAN's failed it. HSE06's differences within a host missed by 0.14 eV, nearly their own mean size, its only three in oxides were about 0.4 eV too shallow, and no gate oxide or silicon nitride was checked."], "members": [{"member": "Te_O in β-Ga₂O₃", "note": "It lies on site 1 of O's 3 kinds (3 Ga at a mean 1.91 Å in the crystal). +5 is never the stable charge. Its own record has further notes. In Te_O(+5), Te has left its site. In Te_O(+4), Te has left its site. The search for starts, in HSE06 or r²SCAN, met a state well under its own lowest Te_O(+5), at this charge or another, in which the host had rearranged further or another defect had formed. That state wasn't taken as a start.", "HSE06": 1.08, "DD-r²SCAN": 1.76, "HISS": 1.56, "r²SCAN": 0.3}, {"member": "Te_O in α-Al₂O₃", "note": "Its own record has further notes. In Te_O(+5), Te has left its site. In Te_O(+4), Te has left its site.", "HSE06": 1.91, "DD-r²SCAN": 2.93, "HISS": 2.47, "r²SCAN": 1.23}], "agreement": {"margin": 0.03, "all methods": {"on_each_member's_sign": {"agree": 2, "disagree": 0}, "on_each_pair's_order": {"agree": 1, "disagree": 0}}, "DD-r²SCAN against HSE06": {"on_each_member's_sign": {"agree": 2, "disagree": 0}, "on_each_pair's_order": {"agree": 1, "disagree": 0}, "mean_difference": 0.85, "mean_absolute_difference_as_percent_of_the_mean_size": 56.9, "mean_absolute_difference_in_changes_between_members_as_percent_of_their_mean_size": 41.0}, "HISS against HSE06": {"on_each_member's_sign": {"agree": 2, "disagree": 0}, "on_each_pair's_order": {"agree": 1, "disagree": 0}, "mean_difference": 0.52, "mean_absolute_difference_as_percent_of_the_mean_size": 34.8, "mean_absolute_difference_in_changes_between_members_as_percent_of_their_mean_size": 9.6}, "r²SCAN against HSE06": {"on_each_member's_sign": {"agree": 2, "disagree": 0}, "on_each_pair's_order": {"agree": 1, "disagree": 0}, "mean_difference": -0.73, "mean_absolute_difference_as_percent_of_the_mean_size": 48.8, "mean_absolute_difference_in_changes_between_members_as_percent_of_their_mean_size": 12.0}}}, {"quantity": "the mean of the two charges' relaxation energies, in eV", "methods_and_checks": ["DFT, in supercells of 120 to 224 sites, with the screened hybrid HSE06, r²SCAN with 1/ε∞ of exact exchange (DD-r²SCAN), the middle-range hybrid HISS and plain r²SCAN. Each has its own band edges and its own curves, along the line between the two charges' minima. A small v is a vacancy. These missed their lab check: 20 in HSE06, mostly in GaN, were too large by 0.17 eV on average (53% of their mean), as an offset and not a factor, though changes within a host were good to 28%."], "members": [{"member": "Te_O in β-Ga₂O₃", "note": "It lies on site 1 of O's 3 kinds (3 Ga at a mean 1.91 Å in the crystal). +5 is never the stable charge. Its own record has further notes. In Te_O(+5), Te has left its site. In Te_O(+4), Te has left its site.", "HSE06": 1.26, "DD-r²SCAN": 1.39, "HISS": 1.5, "r²SCAN": 1.15}, {"member": "Te_O in α-Al₂O₃", "note": "Its own record has further notes. In Te_O(+5), Te has left its site. In Te_O(+4), Te has left its site.", "HSE06": 1.3, "DD-r²SCAN": 1.37, "HISS": 1.38, "r²SCAN": 1.26}], "agreement": {"margin": 0.03, "all methods": {"on_each_member's_sign": {"agree": 2, "disagree": 0}, "on_each_pair's_order": {"agree": 0, "disagree": 1}}, "DD-r²SCAN against HSE06": {"on_each_member's_sign": {"agree": 2, "disagree": 0}, "on_each_pair's_order": {"agree": 0, "disagree": 0, "too_close_to_tell": 1}, "mean_difference": 0.1, "mean_absolute_difference_as_percent_of_the_mean_size": 7.8, "mean_absolute_difference_in_changes_between_members_as_percent_of_their_mean_size": 150.0}, "HISS against HSE06": {"on_each_member's_sign": {"agree": 2, "disagree": 0}, "on_each_pair's_order": {"agree": 0, "disagree": 1}, "mean_absolute_difference_as_percent_of_the_mean_size": 12.5, "mean_absolute_difference_in_changes_between_members_as_percent_of_their_mean_size": 400.0}, "r²SCAN against HSE06": {"on_each_member's_sign": {"agree": 2, "disagree": 0}, "on_each_pair's_order": {"agree": 1, "disagree": 0}, "mean_difference": -0.075, "mean_absolute_difference_as_percent_of_the_mean_size": 5.9, "mean_absolute_difference_in_changes_between_members_as_percent_of_their_mean_size": 175.0}}}, {"quantity": "the classical barrier to capturing a hole, in eV, where the level is in the gap and the curves give one under 2.5", "methods_and_checks": ["DFT, in supercells of 120 to 224 sites, with the screened hybrid HSE06, r²SCAN with 1/ε∞ of exact exchange (DD-r²SCAN), the middle-range hybrid HISS and plain r²SCAN. Each has its own band edges and its own curves, along the line between the two charges' minima. A small v is a vacancy. These missed their lab check: half of 16 in HSE06 were 0.12 to 2.3 eV where the measured activation energy is under 0.09, so a high one doesn't show that the real capture is slow."], "members": [{"member": "Te_O in β-Ga₂O₃", "note": "It lies on site 1 of O's 3 kinds (3 Ga at a mean 1.91 Å in the crystal). +5 is never the stable charge. Its own record has further notes. In Te_O(+5), Te has left its site. In Te_O(+4), Te has left its site.", "HSE06": 0.0, "DD-r²SCAN": 0.03, "HISS": 0.0}, {"member": "Te_O in α-Al₂O₃", "note": "Its own record has further notes. In Te_O(+5), Te has left its site. In Te_O(+4), Te has left its site.", "HSE06": 0.08, "r²SCAN": 0.0}]}]}